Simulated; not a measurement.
{"formula": "LaAgAl4", "space_group": "C2/m", "property": "relaxed structure and formation energy", "method": {"name": "r²SCAN", "program": "dft", "known_error": "On alloys and other crystals with few anions or none in our tests, it missed measured formation enthalpies by 0.05 eV per atom and volumes by 1.5% on average. Its competing phases and elements may have used any of our builds. Put on one zero, their energies agreed within 0.13 meV per atom in nine of ten, but about one magnetic run in fifty ended in another state."}, "notes": ["A learned potential took the relaxation's first steps, and DFT finished it. No distortion of lower symmetry was looked for, except any that an order of spins or orbitals brings, so the crystal may be unstable against one.", "The hull is built from a list of measured and predicted phases of these elements, in the same method. Most of those were relaxed by a learned potential and then loosely by DFT, which in a few left the potential's cell as it was.", "In our tests the cohesive energies of 22 transition metals missed by 0.4 eV per atom on average, and a compound carries its elements' errors in proportion.", "The states at the Fermi level are averaged over about 0.1 eV.", "A label such as Al1 counts that element's sites, in the structure's order.", "The formation energy is relative to double hcp La, fcc Ag and fcc Al.", "Our list of phases has no other structure of this formula, so none was compared."], "values": {"formation_energy_eV_per_atom": -0.304, "energy_above_hull_meV_per_atom": 87, "cohesive_energy_eV_per_atom": 3.83, "band_gap_eV": 0.0, "states_at_fermi_level_per_eV_per_atom": 0.32, "unenhanced_sommerfeld_coefficient_mJ_per_K2_per_mol_of_atoms": 0.75, "density_g_per_cm3": 4.8, "volume_Å3_per_atom": 20.46, "magnetic_order": "none", "dimensions_of_bonding": 3, "is_polar": false, "nearest_neighbours_Å": {"Ag–Al": 2.55, "La–Al": 3.19}, "neighbours": {"La": "12 Al at 3.19 to 3.63 Å and 3 Ag (1 at 3.20 and 2 at 3.57 Å)", "Ag": "7 Al at 2.55 to 2.87 Å and 3 La (1 at 3.20 and 2 at 3.57 Å)", "Al1": "2 Ag at 2.61 Å (111° apart), 5 Al (2 at 2.89, 1 at 2.96 and 2 at 2.97 Å) and 4 La (2 at 3.34 and 2 at 3.63 Å)", "Al2": "1 Ag at 2.55 Å, 6 Al (2 at 2.66, 2 at 2.87 and 2 at 2.89 Å) and 2 La at 3.28 and 3.43 Å", "Al3": "2 Ag at 2.65 and 2.87 Å, 6 Al at 2.66 to 2.97 Å and 3 La (1 at 3.19, 1 at 3.50 and 1 at 3.53 Å)"}, "shortest_distances_of_other_pairs_Å": {"Ag–Ag": 3.94}, "lowest_mixture_of_other_formulas": [{"formula": "LaAgAl3", "space_group": "Cmcm", "share_of_atoms": 0.833, "formation_energy_eV_per_atom": -0.469, "structure_is_from": "Alexandria"}, {"formula": "Al", "share_of_atoms": 0.167}], "energy_above_that_mixture_meV_per_atom": 87}, "structure": {"cell": {"a": 10.369, "b": 7.027, "c": 7.186, "beta": 110.33}, "sites": [["La", "4i", 0.1608, 0, 0.7832], ["Ag", "4i", 0.3963, 0, 0.2127], ["Al", "4g", 0, 0.2891, 0], ["Al", "4i", 0.1647, 0, 0.2625], ["Al", "8j", 0.1145, 0.3082, 0.4408]], "relaxed_in": "r²SCAN", "before_relaxation": {"source": "a calculated one from the Alexandria database", "space_group": "C2/m", "cell": {"a": 10.387, "b": 7.031, "c": 7.255, "beta": 110.24}, "sites": [["La", "4i", 0.1614, 0, 0.782], ["Ag", "4i", 0.3951, 0, 0.2097], ["Al", "4g", 0, 0.2853, 0], ["Al", "4i", 0.1624, 0, 0.2581], ["Al", "8j", 0.1142, 0.3074, 0.4401]]}}, "notes_on_the_results": {"notes": ["No lower state came from starting with parallel or opposed spins."]}, "run_times": {"relaxation_and_ground_state": ["The learned potential PET-MAD, first guess at the structure, which DFT may not use (12 atoms): 16 s on 4 vCPUs (AMD EPYC).", "r²SCAN single point, 2 runs (12 atoms): 10 s (144 k-points, light settings) and 12 s (48 k-points, spin-polarised) on 4 vCPUs (AMD EPYC).", "r²SCAN single point, 9 runs: from 5 s (12 atoms, 144 k-points, spin-polarised, light settings) to 17 s (24 atoms, 72 k-points, spin-polarised, light settings) on 16 vCPUs, summing to 1.7 min.", "r²SCAN relaxation, 2 runs (12 atoms): 13 s (180 k-points, 7 steps) and 28 s (384 k-points, 6 steps) on 16 vCPUs (AMD EPYC).", "r²SCAN single point with band energies (12 atoms, 189 k-points, bands at 298 k-points): 14 s on 16 vCPUs (AMD EPYC).", "Together these used 44 vCPU-minutes."]}}